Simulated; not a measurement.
{"material": "amorphous Mg₀.₉Ta₀.₁O₀.₈₄N₀.₂₁ on GaN", "family": "amorphous insulators on GaN and silicon carbide", "design": {"channel": "GaN", "host": "Mg", "guest": "Ta", "share": 0.1, "nitrogen": 0.2}, "what": "one cell of amorphous Mg₀.₉Ta₀.₁O₀.₈₄N₀.₂₁", "formula": "Mg54Ta6N12O51", "method": "Quenched from the melt with the learned potential PET-MAD, which also gave the vibrations, and relaxed with its cell in r²SCAN (our DFT code). The gap with vibrations is from one snapshot, so its difference from the gap at rest is noisy. A gap is at Γ. It passes over one filled level for every 20 anions, and up to as many empty ones that are spread over fewer than ten atoms. The optical permittivity is from r²SCAN in VASP.", "check_against_measurements": {"summary": "Barriers for holes were compared with 18 photoemission values from three groups, mostly of simple oxides on GaN. A change of insulator within one group's values was 0.63 eV off, against 1.03 eV for predicting no change, but among the metal oxides alone it was hardly better than predicting no change. Barriers for electrons failed the same check (1.6 eV off, no better than no change), and oxynitrides, the interface's own dipole and the other properties are unchecked.", "properties": {"barrier for holes": {"bar": "missed, with an error in a change of 0.63 eV, where 0.5 was allowed and predicting no change gives 1.03", "least_change_taken_as_resolved": "0.65 eV"}}, "failed": {"barrier for electrons": "an error in a change of 1.63 eV, against a bar of 0.50 and 1.60 for predicting no change"}}, "known_limit": "Against 12 measured cases on GaN and SiC, ten of this method's conduction edges were within about 0.8 eV, as often high as low. MgO's was about 3 eV too low, and that of an oxide of Al and Ti 1.5 eV too high. So a change in the barrier for electrons between insulators was no better than predicting none.", "caveats": ["By our own rule, a cell is partly crystallised if its cations' strongest Bragg peak is over half a perfect crystal's. Glassy ones have 0.15 to 0.4 of it, and some lie between.", "The hybrid's gaps of these glasses can miss those of real films by about 2 eV either way. Silica's is 9.9 eV against a measured 8.9 (Afanas'ev and Stesmans, 2000), and MgO's barriers on GaN are 2.3 eV for holes and 0.1 for electrons, against a measured 1.2 and 2.8 (Supardan and colleagues, 2019)."], "quench_ps": 13.8, "partly_crystallised": false, "density_g_cm3": 3.895, "optical_permittivity_zz": 3.447, "gap_ev": {"r2scan": 2.738, "hse06": 3.506, "dielectric_dependent_pbe0": 4.554, "dielectric_dependent_pbe0_with_vibrations": 4.285}, "cations": {"Mg": {"anions_around": 4.778, "median_bond_angstrom": 2.067}, "Ta": {"anions_around": 5.5, "median_bond_angstrom": 1.979}}, "largest_force_left_ev_angstrom": 0.04, "structure_from_learned_potential": {"lattice_angstrom": [[11.301, 0.0, 0.0], [0.0, 11.301, 0.0], [0.0, 0.0, 11.301]], "sites_fractional": [["O", 0.1879, 0.0411, 0.2063], ["Ta", 0.0139, 0.5127, 0.2424], ["N", 0.9885, 0.8934, 0.0907], ["O", 0.2734, 0.5281, 0.4593], ["Mg", 0.0825, 0.9156, 0.5047], ["O", 0.2613, 0.5223, 0.9346], ["Mg", 0.6704, 0.4152, 0.8507], ["O", 0.1388, 0.0556, 0.9247], ["Mg", 0.2481, 0.6011, 0.2985], ["O", 0.8041, 0.9963, 0.2951], ["O", 0.5988, 0.7622, 0.2299], ["O", 0.807, 0.1061, 0.5739], ["Mg", 0.4193, 0.5884, 0.8939], ["N", 0.4336, 0.7169, 0.0274], ["Mg", 0.2268, 0.9915, 0.6449], ["N", 0.0676, 0.3641, 0.2943], ["Mg", 0.1759, 0.1661, 0.3725], ["Mg", 0.6897, 0.4069, 0.3339], ["Mg", 0.6498, 0.141, 0.1973], ["Mg", 0.8662, 0.4602, 0.4887], ["Mg", 0.9683, 0.5286, 0.9514], ["Mg", 0.8183, 0.2953, 0.6475], ["Mg", 0.2677, 0.4132, 0.0726], ["Mg", 0.4534, 0.3018, 0.2407], ["Ta", 0.0338, 0.7764, 0.2131], ["Mg", 0.5087, 0.5747, 0.1485], ["Mg", 0.4792, 0.3092, 0.7255], ["O", 0.9724, 0.643, 0.0947], ["Mg", 0.3542, 0.5624, 0.6331], ["O", 0.4342, 0.422, 0.1185], ["N", 0.1812, 0.8076, 0.612], ["Mg", 0.5172, 0.738, 0.389], ["O", 0.9815, 0.1512, 0.3398], ["N", 0.7688, 0.2693, 0.2375], ["Mg", 0.6062, 0.794, 0.604], ["O", 0.227, 0.2521, 0.7744], ["Mg", 0.187, 0.933, 0.0565], ["Mg", 0.249, 0.9237, 0.3181], ["O", 0.6397, 0.5571, 0.4299], ["O", 0.2358, 0.012, 0.4664], ["Ta", 0.2797, 0.1364, 0.8881], ["O", 0.9175, 0.8734, 0.5466], ["Mg", 0.434, 0.03, 0.4616], ["Mg", 0.17, 0.6997, 0.7703], ["N", 0.2077, 0.7824, 0.1974], ["O", 0.463, 0.1721, 0.5859], ["O", 0.3364, 0.2054, 0.3164], ["O", 0.6006, 0.0949, 0.3699], ["O", 0.9324, 0.4044, 0.09], ["O", 0.3299, 0.9974, 0.7803], ["O", 0.1789, 0.7919, 0.9321], ["Mg", 0.3502, 0.8394, 0.895], ["Mg", 0.5957, 0.9355, 0.2923], ["O", 0.1764, 0.5393, 0.6777], ["Ta", 0.835, 0.8663, 0.395], ["O", 0.9928, 0.3782, 0.579], ["O", 0.4249, 0.8954, 0.3303], ["Mg", 0.4912, 0.0493, 0.7205], ["N", 0.8521, 0.7573, 0.2719], ["Mg", 0.7325, 0.8808, 0.8483], ["O", 0.0318, 0.4033, 0.8513], ["Mg", 0.8085, 0.1525, 0.4012], ["Mg", 0.6385, 0.4595, 0.5808], ["Mg", 0.1982, 0.4234, 0.8152], ["O", 0.467, 0.6819, 0.5452], ["Mg", 0.9615, 0.2791, 0.9438], ["Mg", 0.7501, 0.391, 0.0863], ["Mg", 0.1047, 0.2474, 0.6433], ["O", 0.7821, 0.5225, 0.9313], ["O", 0.3606, 0.6996, 0.7692], ["N", 0.8893, 0.1861, 0.7988], ["O", 0.2781, 0.2443, 0.0216], ["N", 0.9069, 0.9295, 0.8147], ["O", 0.2062, 0.2689, 0.512], ["O", 0.7456, 0.7901, 0.9985], ["Mg", 0.1349, 0.4117, 0.461], ["O", 0.4543, 0.1843, 0.8603], ["Mg", 0.7242, 0.636, 0.3022], ["Mg", 0.7018, 0.1762, 0.8427], ["Mg", 0.2336, 0.661, 0.0414], ["Mg", 0.9966, 0.7885, 0.9328], ["O", 0.46, 0.4294, 0.598], ["N", 0.9743, 0.6587, 0.8053], ["O", 0.6779, 0.8309, 0.4446], ["Mg", 0.4931, 0.3125, 0.9907], ["Mg", 0.3969, 0.7781, 0.1965], ["O", 0.7974, 0.4949, 0.6595], ["Mg", 0.3281, 0.1283, 0.155], ["O", 0.5215, 0.3536, 0.3846], ["N", 0.9554, 0.1566, 0.0819], ["Mg", 0.9988, 0.5006, 0.7085], ["O", 0.4991, 0.1831, 0.1207], ["O", 0.1762, 0.5319, 0.1547], ["O", 0.7452, 0.3258, 0.487], ["Mg", 0.3652, 0.7987, 0.6238], ["Mg", 0.5249, 0.06, 0.9947], ["O", 0.7294, 0.7626, 0.7195], ["Mg", 0.7987, 0.8966, 0.1325], ["O", 0.5, 0.44, 0.8555], ["N", 0.0699, 0.6266, 0.356], ["Mg", 0.9714, 0.0331, 0.9547], ["O", 0.4181, 0.6267, 0.2907], ["Ta", 0.9371, 0.2628, 0.21], ["Mg", 0.3722, 0.2895, 0.482], ["Ta", 0.9126, 0.0563, 0.6969], ["Mg", 0.5867, 0.8082, 0.0627], ["Mg", 0.5991, 0.2223, 0.4891], ["Mg", 0.1565, 0.6536, 0.5213], ["O", 0.6232, 0.0171, 0.8457], ["Mg", 0.784, 0.6367, 0.0644], ["O", 0.6348, 0.9786, 0.1172], ["O", 0.6794, 0.5324, 0.1632], ["Mg", 0.7945, 0.6175, 0.7857], ["Mg", 0.9148, 0.7899, 0.6951], ["O", 0.3554, 0.0003, 0.0125], ["O", 0.6574, 0.2973, 0.7187], ["O", 0.0694, 0.0714, 0.6364], ["Mg", 0.0146, 0.0316, 0.2152], ["O", 0.6743, 0.2893, 0.9713], ["O", 0.8541, 0.5031, 0.3216], ["O", 0.4852, 0.9218, 0.6009], ["O", 0.029, 0.8971, 0.3408], ["Mg", 0.46, 0.5192, 0.4309]]}, "structure_after_r2scan": {"lattice_angstrom": [[11.269, 0.041, -0.23], [0.041, 11.432, 0.232], [-0.23, 0.232, 11.202]], "sites_fractional": [["O", 0.1879, 0.0388, 0.2044], ["Ta", 0.0129, 0.5103, 0.2373], ["N", 0.984, 0.8942, 0.0879], ["O", 0.2729, 0.5362, 0.4625], ["Mg", 0.0779, 0.9249, 0.5033], ["O", 0.2551, 0.525, 0.9378], ["Mg", 0.6568, 0.422, 0.856], ["O", 0.1359, 0.0598, 0.9246], ["Mg", 0.2444, 0.6087, 0.2992], ["O", 0.8063, 0.0001, 0.2918], ["O", 0.5925, 0.759, 0.2325], ["O", 0.7897, 0.1004, 0.5739], ["Mg", 0.4119, 0.5892, 0.8974], ["N", 0.427, 0.716, 0.0294], ["Mg", 0.2274, 0.9873, 0.6452], ["N", 0.0679, 0.3615, 0.2962], ["Mg", 0.1816, 0.1662, 0.3737], ["Mg", 0.6898, 0.4006, 0.3359], ["Mg", 0.659, 0.1316, 0.2013], ["Mg", 0.8751, 0.4563, 0.4819], ["Mg", 0.9691, 0.5321, 0.948], ["Mg", 0.8293, 0.3162, 0.6625], ["Mg", 0.2672, 0.4123, 0.0781], ["Mg", 0.4635, 0.2873, 0.2471], ["Ta", 0.0313, 0.7744, 0.2145], ["Mg", 0.5027, 0.5721, 0.1504], ["Mg", 0.4788, 0.309, 0.7266], ["O", 0.9665, 0.6428, 0.0925], ["Mg", 0.3601, 0.5626, 0.6335], ["O", 0.4358, 0.4158, 0.126], ["N", 0.1802, 0.8087, 0.6062], ["Mg", 0.5372, 0.711, 0.3922], ["O", 0.9881, 0.1452, 0.3433], ["N", 0.7716, 0.267, 0.241], ["Mg", 0.6021, 0.8057, 0.6012], ["O", 0.2252, 0.2558, 0.7756], ["Mg", 0.1866, 0.9324, 0.0581], ["Mg", 0.2419, 0.9187, 0.3233], ["O", 0.6364, 0.5554, 0.4191], ["O", 0.2327, 0.0142, 0.467], ["Ta", 0.2785, 0.1371, 0.8928], ["O", 0.9166, 0.8802, 0.5445], ["Mg", 0.4293, 0.0371, 0.4499], ["Mg", 0.1691, 0.7001, 0.7681], ["N", 0.2051, 0.7787, 0.1995], ["O", 0.476, 0.1735, 0.5953], ["O", 0.3497, 0.1876, 0.3265], ["O", 0.6029, 0.0911, 0.3723], ["O", 0.9297, 0.4053, 0.0888], ["O", 0.3276, 0.0015, 0.7858], ["O", 0.1772, 0.7954, 0.9304], ["Mg", 0.3453, 0.8381, 0.8929], ["Mg", 0.587, 0.9305, 0.2955], ["O", 0.1762, 0.5432, 0.6777], ["Ta", 0.8322, 0.8665, 0.3921], ["O", 0.003, 0.3782, 0.5816], ["O", 0.4175, 0.9031, 0.3241], ["Mg", 0.4874, 0.0478, 0.7241], ["N", 0.8494, 0.7603, 0.2716], ["Mg", 0.7297, 0.8837, 0.845], ["O", 0.0299, 0.408, 0.8529], ["Mg", 0.8171, 0.1503, 0.4016], ["Mg", 0.6414, 0.4501, 0.5738], ["Mg", 0.1978, 0.4236, 0.8176], ["O", 0.4743, 0.6845, 0.5502], ["Mg", 0.9623, 0.2815, 0.9426], ["Mg", 0.7481, 0.391, 0.0891], ["Mg", 0.1129, 0.244, 0.6367], ["O", 0.7783, 0.526, 0.9185], ["O", 0.3585, 0.7014, 0.7683], ["N", 0.8881, 0.1888, 0.7982], ["O", 0.2806, 0.2442, 0.0237], ["N", 0.9044, 0.9341, 0.8132], ["O", 0.2171, 0.2699, 0.5094], ["O", 0.7366, 0.7922, 0.9972], ["Mg", 0.1427, 0.4151, 0.4625], ["O", 0.4538, 0.1853, 0.8643], ["Mg", 0.7286, 0.6308, 0.2897], ["Mg", 0.7013, 0.1835, 0.8446], ["Mg", 0.2335, 0.6624, 0.0432], ["Mg", 0.9979, 0.7923, 0.9302], ["O", 0.4599, 0.4286, 0.5948], ["N", 0.9751, 0.6629, 0.8025], ["O", 0.6763, 0.8324, 0.4426], ["Mg", 0.4867, 0.3097, 0.995], ["Mg", 0.3964, 0.7787, 0.2015], ["O", 0.8114, 0.5017, 0.645], ["Mg", 0.3357, 0.1155, 0.1616], ["O", 0.5264, 0.3488, 0.3907], ["N", 0.9563, 0.1601, 0.0828], ["Mg", 0.001, 0.5073, 0.7048], ["O", 0.5042, 0.1782, 0.1246], ["O", 0.1753, 0.53, 0.1572], ["O", 0.7547, 0.325, 0.4921], ["Mg", 0.3644, 0.7969, 0.6163], ["Mg", 0.5264, 0.0617, 0.9962], ["O", 0.7288, 0.769, 0.7174], ["Mg", 0.7965, 0.8933, 0.1287], ["O", 0.4857, 0.44, 0.8552], ["N", 0.0644, 0.6226, 0.3522], ["Mg", 0.9685, 0.0379, 0.9556], ["O", 0.4156, 0.6222, 0.2911], ["Ta", 0.9394, 0.2604, 0.2112], ["Mg", 0.385, 0.2829, 0.486], ["Ta", 0.9088, 0.0622, 0.6965], ["Mg", 0.5811, 0.8069, 0.064], ["Mg", 0.6214, 0.2006, 0.5078], ["Mg", 0.1517, 0.6564, 0.5206], ["O", 0.6258, 0.0233, 0.8477], ["Mg", 0.7798, 0.6354, 0.0482], ["O", 0.6333, 0.9736, 0.1196], ["O", 0.6761, 0.5356, 0.1495], ["Mg", 0.7963, 0.6179, 0.77], ["Mg", 0.9093, 0.7988, 0.6961], ["O", 0.3563, 0.0025, 0.0186], ["O", 0.6613, 0.3156, 0.7202], ["O", 0.0653, 0.0736, 0.6352], ["Mg", 0.0154, 0.0296, 0.2142], ["O", 0.6718, 0.2918, 0.9733], ["O", 0.8525, 0.4997, 0.3139], ["O", 0.4768, 0.9267, 0.603], ["O", 0.0316, 0.8917, 0.3394], ["Mg", 0.4531, 0.5083, 0.4273]]}, "run_times": ["r²SCAN and HSE06 on the channel's crystal in our DFT code (4 atoms): 11 s on 16 vCPUs (Intel Xeon).", "melt, quench and vibrations of the glass with PET-MAD, 6 runs (123 atoms): 1,628 to 2,314 s each on 4 vCPUs (AMD EPYC, Intel Xeon).", "r²SCAN relaxation of the glass in our DFT code, 6 runs (123 atoms): 227 to 391 s each on 16 vCPUs (Intel Xeon).", "levels of the glass in our DFT code, once with HSE06 and twice with dielectric-dependent PBE0, 6 runs (123 atoms): 436 to 1,116 s each on 16 vCPUs (Intel Xeon).", "melt and quench of the insulator on the channel with PET-MAD, 10 runs (312 atoms): 1,355 to 4,244 s each on 16 vCPUs (AMD EPYC).", "r²SCAN relaxation of the stack in our DFT code, 10 runs (402 atoms): 298 to 952 s each on 16 vCPUs (Intel Xeon)."]}